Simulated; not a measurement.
{"material": "amorphous C₄₈Si₃₉N₁₃ at 2.506 g/cm³", "family": "covalent amorphous films", "design": {"base": "C", "second": "Si", "second_percent": 39, "third": "N", "third_percent": 13, "fourth": null, "fourth_percent": 0, "packing": 90}, "nominal_atomic_percent": {"C": 48.0, "N": 13.0, "Si": 39.0}, "method": "One cell of this glass, which learned potentials quenched from the melt and DFT then relaxed. One cell's values scatter about the glass's. Springs hindered gas molecules from forming while it was hot, and where there is Si they also hinder any O from bonding to C or H. The density is an input. So fast a quench leaves far more dangling bonds than a real film has, and the composition may really crystallise or unmix. VASP then calculated the cells in r²SCAN+rVV10 at one k-point, without spin. A learned potential proposes how the ions follow a strain or a field, and directions in which it slides are pinned. That can leave one cell's modulus a fifth too high. The moduli are Voigt's averages, an upper bound. Neighbours are counted within 0.4 Å of the sum of their covalent radii but not across four-membered rings, and their means are over the atoms other than hydrogen. The mean bond length averages each kind of bond's median, and leaves out bonds to hydrogen. The formation energy is from the elements' crystals and molecules, with no correction. The electrons' responses are plain r²SCAN's. The spectrum is of independent electrons on a finer mesh, with the empty bands raised by HSE06's shift. The index is at 633 nm, from ε∞ in a finite field, with that spectrum's dispersion.", "check_against_measurements": {"summary": "Against measurements on deposited films, at their measured densities, this method's mean error, and its root-mean-square error in a change, were: Young's modulus 15% high and 31% (9 cases, and 4 with no value); index 31% high and 76% (10 cases, and 7 with no value); dielectric constant κ 4% low and 23% (13 cases, and 1 with no value). Over amorphous materials of all sorts, they were 1% high and 2% for 50 bond lengths, and 1% high and 13% for 53 coordination numbers. The index did no better than predicting no change. No formation energy or thermal conductivity was compared.", "properties": {"Young's modulus": {"bar": "missed, with an error in a change of 31%, against a bar of 22% and 143% for predicting no change", "least_change_taken_as_resolved": "37%"}, "dielectric constant κ": {"bar": "missed, with an error in a change of 23%, against a bar of 15% and 40% for predicting no change", "least_change_taken_as_resolved": "27%"}, "mean bond length": {"bar": "missed, with an error in a change of 2.7% among films, against a bar of 2% and 22% for predicting no change", "least_change_taken_as_resolved": "4%"}, "mean coordination number": {"bar": "missed, with an error in a change of 13% (15% among films), against a bar of 10% and 69% for predicting no change", "least_change_taken_as_resolved": "17%"}}, "failed": {"refractive index": "an error in a change of 76%, against a bar of 3.5% and 18% for predicting no change"}}, "atoms_in_the_cell": {"C": 49, "N": 14, "Si": 40}, "density_g_per_cm3": 2.506, "youngs_modulus_gpa": 200.984, "mean_coordination": 3.515, "mean_bond_length_angstrom": 1.809, "formation_energy_ev_per_atom": 0.139, "pressure_gpa": -4.012, "bulk_modulus_gpa": 124.778, "shear_modulus_gpa": 81.598, "hse06_gap_between_levels_at_gamma_ev": 0.289, "failures": ["It gave no response to a field. Its gap in r²SCAN is under 0.25 eV, which is too narrow for a finite field."], "structure_from_the_learned_potential": {"cubic_cell_side_angstrom": 10.813, "positions_angstrom": {"C": [[2.544, 3.922, 0.9], [7.085, 6.996, 4.231], [2.228, 5.939, 4.937], [7.12, 9.568, 2.08], [9.788, 3.343, 0.778], [8.381, 4.736, 8.411], [7.44, 6.629, 10.373], [7.054, 6.46, 1.131], [1.99, 4.843, 0.056], [9.012, 2.532, 6.35], [3.181, 5.822, 8.16], [6.757, 10.623, 5.995], [9.331, 6.916, 2.679], [6.349, 2.555, 4.283], [3.555, 0.812, 0.267], [7.025, 5.391, 8.293], [0.766, 1.41, 7.003], [9.961, 6.385, 5.868], [0.197, 0.287, 6.516], [0.316, 4.278, 7.759], [3.539, 8.277, 4.017], [3.597, 3.596, 6.13], [8.496, 4.476, 4.097], [10.441, 6.653, 9.078], [0.52, 8.5, 4.208], [7.312, 1.223, 1.89], [8.658, 1.343, 9.308], [8.051, 10.668, 6.442], [8.468, 3.959, 2.748], [5.263, 0.85, 9.095], [3.824, 9.106, 4.862], [6.126, 6.561, 5.004], [1.157, 2.136, 9.86], [2.819, 10.342, 0.295], [4.501, 0.917, 10.159], [5.484, 3.903, 1.531], [9.818, 0.355, 0.793], [1.779, 10.154, 1.151], [9.608, 3.029, 2.186], [5.301, 2.093, 8.221], [5.343, 5.915, 5.837], [1.458, 0.155, 2.321], [1.442, 1.518, 2.237], [7.415, 9.607, 0.716], [6.888, 0.043, 2.708], [6.477, 6.237, 9.219], [6.323, 2.84, 7.793], [3.009, 4.44, 8.644], [10.01, 0.776, 3.918]], "N": [[1.281, 7.998, 7.088], [5.652, 10.189, 6.717], [4.25, 6.571, 0.103], [4.513, 8.706, 8.993], [7.291, 9.413, 8.811], [4.088, 5.829, 2.559], [0.707, 3.259, 4.813], [2.049, 10.279, 8.486], [4.477, 0.903, 4.795], [3.322, 3.32, 3.629], [10.067, 9.541, 8.399], [9.385, 4.592, 0.428], [2.078, 7.785, 9.906], [1.732, 7.051, 1.982]], "Si": [[1.319, 3.949, 9.249], [5.319, 5.738, 1.278], [3.837, 4.126, 2.231], [5.688, 9.873, 8.434], [7.664, 3.464, 5.335], [0.743, 9.613, 7.51], [0.014, 3.055, 6.471], [9.084, 5.604, 9.861], [6.293, 4.578, 6.82], [2.936, 9.261, 9.588], [4.658, 6.886, 9.25], [2.255, 4.028, 4.823], [2.22, 2.132, 0.638], [4.066, 10.521, 5.941], [0.031, 9.522, 0.811], [0.172, 7.805, 2.514], [8.58, 10.408, 8.197], [10.212, 1.765, 10.414], [0.739, 7.237, 5.547], [8.897, 6.245, 4.434], [0.411, 10.154, 3.67], [1.493, 6.929, 8.483], [9.916, 5.609, 7.502], [9.394, 0.796, 5.674], [0.237, 2.334, 3.434], [7.517, 7.738, 2.564], [10.046, 8.381, 9.698], [1.969, 1.227, 8.397], [3.614, 2.844, 7.816], [2.88, 6.755, 3.314], [4.483, 2.641, 4.749], [3.598, 5.576, 6.254], [6.187, 0.684, 4.371], [6.732, 2.996, 2.442], [7.803, 8.466, 10.192], [8.188, 2.768, 8.089], [9.154, 1.155, 2.309], [2.498, 6.651, 0.415], [7.953, 0.518, 0.204], [8.56, 5.489, 1.736]]}}, "structure_relaxed_by_dft": {"cubic_cell_side_angstrom": 10.813, "positions_angstrom": {"C": [[2.589, 3.938, 0.868], [7.079, 7.015, 4.228], [2.24, 5.938, 4.962], [7.115, 9.58, 2.074], [9.781, 3.353, 0.769], [8.365, 4.714, 8.392], [7.431, 6.627, 10.379], [7.054, 6.476, 1.143], [1.959, 4.839, 0.029], [9.027, 2.531, 6.334], [3.164, 5.82, 8.182], [6.748, 10.639, 6.002], [9.338, 6.946, 2.68], [6.362, 2.572, 4.303], [3.578, 0.794, 0.281], [6.993, 5.368, 8.304], [0.767, 1.408, 7.011], [9.964, 6.396, 5.858], [0.198, 0.281, 6.497], [0.34, 4.323, 7.731], [3.543, 8.29, 4.065], [3.588, 3.595, 6.142], [8.514, 4.52, 4.116], [10.423, 6.658, 9.086], [0.562, 8.505, 4.219], [7.299, 1.253, 1.894], [8.646, 1.344, 9.293], [8.049, 10.684, 6.44], [8.479, 3.974, 2.75], [5.344, 0.865, 9.128], [3.794, 9.101, 4.947], [6.127, 6.558, 5.006], [1.162, 2.118, 9.861], [2.796, 10.377, 0.246], [4.519, 0.896, 10.154], [5.512, 3.918, 1.52], [9.78, 0.334, 0.769], [1.747, 10.181, 1.11], [9.609, 3.029, 2.183], [5.304, 2.085, 8.21], [5.361, 5.909, 5.854], [1.416, 0.167, 2.281], [1.43, 1.538, 2.228], [7.347, 9.624, 0.692], [6.889, 0.063, 2.709], [6.457, 6.201, 9.246], [6.318, 2.832, 7.745], [3.018, 4.415, 8.591], [9.994, 0.774, 3.901]], "N": [[1.267, 7.979, 7.101], [5.638, 10.203, 6.75], [4.243, 6.577, 0.139], [4.517, 8.699, 9.016], [7.311, 9.373, 8.788], [4.15, 5.834, 2.624], [0.703, 3.253, 4.805], [2.054, 10.257, 8.456], [4.466, 0.904, 4.784], [3.333, 3.335, 3.63], [10.064, 9.532, 8.421], [9.383, 4.598, 0.415], [2.071, 7.773, 9.913], [1.748, 7.008, 2.003]], "Si": [[1.315, 3.947, 9.243], [5.336, 5.763, 1.301], [3.868, 4.139, 2.233], [5.708, 9.856, 8.455], [7.703, 3.45, 5.331], [0.724, 9.607, 7.495], [0.023, 3.046, 6.48], [9.068, 5.598, 9.838], [6.316, 4.554, 6.813], [2.919, 9.249, 9.577], [4.657, 6.885, 9.29], [2.249, 4.026, 4.828], [2.235, 2.137, 0.643], [4.064, 10.55, 5.974], [0.015, 9.512, 0.819], [0.211, 7.81, 2.538], [8.591, 10.416, 8.202], [10.207, 1.757, 10.396], [0.782, 7.228, 5.548], [8.896, 6.285, 4.439], [0.354, 10.133, 3.62], [1.472, 6.903, 8.494], [9.888, 5.607, 7.502], [9.407, 0.786, 5.659], [0.228, 2.33, 3.429], [7.52, 7.751, 2.551], [10.035, 8.375, 9.718], [1.98, 1.212, 8.386], [3.641, 2.811, 7.826], [2.91, 6.756, 3.34], [4.49, 2.643, 4.754], [3.612, 5.558, 6.267], [6.194, 0.692, 4.379], [6.739, 3.017, 2.472], [7.781, 8.455, 10.197], [8.185, 2.763, 8.059], [9.147, 1.149, 2.296], [2.481, 6.634, 0.416], [7.931, 0.536, 0.166], [8.572, 5.507, 1.751]]}}, "run_times": ["melt and quenches on learned NEPs in LAMMPS, and an anneal on PET-MAD-S 1.6, 6 runs (97 to 103 atoms): 4,354 to 4,769 s each on 4 vCPUs (AMD EPYC).", "r²SCAN+rVV10 relaxation in VASP, 6 runs (97 to 103 atoms): 324 to 557 s each on 16 vCPUs (AMD EPYC).", "a step, with no result, 4 runs: 40 to 82 s each on 16 vCPUs (AMD EPYC, Intel Xeon).", "r²SCAN+rVV10 elastic constants in VASP, 6 runs (97 to 103 atoms): 621 to 1,167 s each on 16 vCPUs (AMD EPYC).", "HSE06 levels in VASP, 4 runs (97 to 103 atoms): 71 to 502 s each on 16 vCPUs (AMD EPYC).", "r²SCAN optical spectrum in VASP, 4 runs (97 to 103 atoms): 554 to 605 s each on 16 vCPUs (AMD EPYC)."]}